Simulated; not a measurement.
{"formula": "Hf4RhIr2", "space_group": "R-3m", "property": "Bader charges", "method": {"name": "r²SCAN, with Bader's analysis of the density", "program": "our DFT code", "known_error": "In our tests on over 100 crystals, our DFT code's and VASP's mean charges of an element differed by 0.01 e in the median, and by about 0.3 e at most, in perchlorates, where our DFT code's match a calculation with all the electrons."}, "notes": ["Sites are numbered by element in the order of the structure's list, and are given only where an element's atoms differ by 0.05 e or more.", "A Bader charge is not an oxidation state: in a salt it's usually smaller, and in an alloy it also counts how the atoms share the space.", "Our own script averages the atoms' charges, and gives any maximum of the density on a bond between two like atoms of a non-metal or metalloid to those atoms.", "Electrons between the atoms, as in an electride, count as an atom's unless the density has a maximum there.", "The values leave out spin–orbit coupling."], "values": {"mean_charges_e": {"Hf": 1.62, "Rh": -1.3, "Ir": -2.6}, "charges_of_unlike_sites_e": {"Hf1": 1.58, "Hf2": 1.67}, "mean_basin_volumes_Å3": {"Hf": 14.2, "Rh": 19.6, "Ir": 28.6}}, "structure": {"cell": {"a": 4.563, "c": 22.259}, "sites": [["Hf", "6c", 0, 0, 0.1276], ["Hf", "6c", 0, 0, 0.378], ["Rh", "3a", 0, 0, 0], ["Ir", "6c", 0, 0, 0.2507]], "relaxed_in": "r²SCAN", "starting_structure": "a calculated one from the Alexandria database"}, "ground_state": {"method": "r²SCAN", "program": "our DFT code", "energy_above_hull_meV_per_atom": 52, "magnetic_order": "none"}, "run_times": {"this_property": ["Our DFT code, r²SCAN single point with Bader charges (7 atoms, 864 k-points): 31 s on 4 vCPUs (AMD EPYC)."]}}